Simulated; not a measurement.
{"formula": "SrMg4In15", "space_group": "P4/mmm", "property": "electric field gradients and quadrupole couplings", "method": {"name": "r²SCAN", "program": "dft", "known_error": "In our tests on 74 crystals, 83 quadrupole couplings of various elements lay typically 10% from the measured ones, and within 25% four times in five, though small ones can be far off."}, "notes": ["The gradients are for atoms at rest. Vzz is the tensor's principal value of largest size. A coupling is the size of eQVzz/h, for the isotope's tabulated quadrupole moment Q (Stone, IAEA, INDC(NDS)-0833, 2021). A site's number counts its element's sites in the structure's order.", "Spin–orbit coupling is left out, which can move the gradients at and beside In. In our tests it moved some heavy elements' by next to nothing, and Bi's in Bi₂Se₃ by over half."], "caution": "Some of these results are doubtful; see the notes after them.", "values": {"sites": {"Sr": {"Vzz_1e21_V_per_m2": 2.0, "asymmetry": 0.0, "isotope": "87Sr", "quadrupole_coupling_size_MHz": 14.8, "highest_NQR_line_MHz": 2.46}, "Mg1": {"Vzz_1e21_V_per_m2": -0.1, "asymmetry": 0.0, "isotope": "25Mg", "quadrupole_coupling_size_MHz": 0.472, "highest_NQR_line_MHz": 0.142}, "Mg2": {"Vzz_1e21_V_per_m2": -0.06, "asymmetry": 0.0, "isotope": "25Mg", "quadrupole_coupling_size_MHz": 0.288, "highest_NQR_line_MHz": 0.086}, "In1": {"Vzz_1e21_V_per_m2": 7.4, "asymmetry": 0.0, "Vzz_axis": "along c", "isotope": "115In", "quadrupole_coupling_size_MHz": 138, "highest_NQR_line_MHz": 23.0}, "In2": {"Vzz_1e21_V_per_m2": 3.67, "asymmetry": 0.56, "Vzz_axis": "at right angles to c", "isotope": "115In", "quadrupole_coupling_size_MHz": 68.5, "highest_NQR_line_MHz": 11.1}, "In3": {"Vzz_1e21_V_per_m2": 1.72, "asymmetry": 0.0, "Vzz_axis": "along c", "isotope": "115In", "quadrupole_coupling_size_MHz": 32.0, "highest_NQR_line_MHz": 5.34}, "In4": {"Vzz_1e21_V_per_m2": 1.97, "asymmetry": 0.0, "Vzz_axis": "along c", "isotope": "115In", "quadrupole_coupling_size_MHz": 36.7, "highest_NQR_line_MHz": 6.12}, "In5": {"Vzz_1e21_V_per_m2": 5.12, "asymmetry": 0.4, "Vzz_axis": "at right angles to c", "isotope": "115In", "quadrupole_coupling_size_MHz": 95.6, "highest_NQR_line_MHz": 15.7}, "In6": {"Vzz_1e21_V_per_m2": 3.23, "asymmetry": 0.02, "Vzz_axis": "at right angles to c", "isotope": "115In", "quadrupole_coupling_size_MHz": 60.3, "highest_NQR_line_MHz": 10.0}}}, "structure": {"cell": {"a": 4.664, "c": 23.01}, "sites": [["Sr", "1a", 0, 0, 0], ["Mg", "2g", 0, 0, 0.2053], ["Mg", "2g", 0, 0, 0.4018], ["In", "1c", 0.5, 0.5, 0], ["In", "2e", 0, 0.5, 0.5], ["In", "2h", 0.5, 0.5, 0.2073], ["In", "2h", 0.5, 0.5, 0.4026], ["In", "4i", 0, 0.5, 0.1103], ["In", "4i", 0, 0.5, 0.3042]], "relaxed_in": "r²SCAN", "starting_structure": "a calculated one from the Alexandria database"}, "ground_state": {"method": "r²SCAN", "program": "dft", "energy_above_hull_meV_per_atom": 40, "magnetic_order": "none"}, "notes_on_the_results": {"notes": ["At In2, a coarser mesh of k-points changes the gradient by 9%.", "At In4, a coarser mesh of k-points changes the gradient by 10%.", "At In5, a coarser mesh of k-points changes the gradient by 5%.", "At In6, a coarser mesh of k-points changes the gradient by 10%.", "By Löwdin's projections, In1's p orbital along the axis of Vzz holds 0.51 electrons, and the two across it 0.64 each on average; In2's p orbital along the axis of Vzz holds 0.60 electrons, and the two across it 0.77 each on average; In5's p orbital along the axis of Vzz holds 0.57 electrons, and the two across it 0.73 each on average. These counts move charge from anions to cations, so they compare only between sites with like neighbours, and to about 0.03 electron. In our tests an imbalance of under 0.2 electron followed the gradient poorly.", "At Sr, Mg1 and Mg2, a coarser mesh of k-points may change the gradient by up to a quarter, or by 0.04 × 10²¹ V/m² where it is small."]}, "run_times": {"this_property": ["r²SCAN single point with electric field gradients, 2 runs (20 atoms): 21 s (392 k-points) and 24 s (256 k-points) on 16 vCPUs (Intel Xeon).", "r²SCAN single point (20 atoms, 392 k-points): 45 s on 16 vCPUs (AMD EPYC).", "Together these used 24 vCPU-minutes."]}}